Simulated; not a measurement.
{"formula": "EuCm3V4O16", "space_group": "C222", "property": "refractive index and optical absorption", "method": {"name": "r²SCAN by independent particles, moved to HSE06's gap, without excitons, local fields, phonons or spin–orbit coupling", "program": "dft", "known_error": "In our test on PbTe, whose gap spin–orbit coupling nearly closes, this method falsely made it a solar cell of 28% efficiency."}, "notes": ["Spin–orbit coupling, which is left out, splits a partly filled f shell, and may change the gap and this spectrum markedly.", "The onsets share the error of HSE06's gap. We have no test on such magnets, and in our tests on four magnetic dioxides of actinides HSE06 missed the measured gap by 0.3 eV on average.", "The remaining notes are on the crystal's structure and ground state.", "Nearly all the compounds of Cm from which the hull is built are copies of like elements' compounds, so a missing competing phase is likelier than usual.", "r²SCAN puts Eu's filled 4f levels too high, which narrows the gap of a compound of divalent Eu or closes it, and its volume can be 5% too small. It also binds trivalent Eu too weakly, by about 0.6 eV for each Eu atom beyond its usual error, in our test against measurement.", "The ground state's two gaps alone don't show whether spin–orbit coupling has inverted the bands.", "Beside the open 4f shell of trivalent Ce, Eu or Yb, the gap in r²SCAN usually opens at the 4f levels, and was 4 to 8 times too narrow in our tests on five oxides.", "With spin–orbit coupling a gap in r²SCAN is usually too narrow, unless the bands are inverted, so it needn't be nearer the real one than the gap without.", "r²SCAN can choose the wrong magnetic order, or give one to a crystal that really has none."], "caution": "Some of these results are doubtful; see the notes after them.", "structure": {"cell": {"a": 6.401, "b": 10.299, "c": 10.314}, "sites": [["Eu", "2a", 0, 0, 0], ["Cm", "2c", 0.5, 0, 0.5], ["Cm", "4k", 0.25, 0.25, 0.2489], ["V", "2b", 0, 0.5, 0], ["V", "2d", 0, 0, 0.5], ["V", "4k", 0.25, 0.25, 0.7513], ["O", "8l", 0.0809, 0.3408, 0.6603], ["O", "8l", 0.0803, 0.1591, 0.8416], ["O", "8l", 0.1704, 0.4092, 0.0898], ["O", "8l", 0.1694, 0.0908, 0.4094]], "relaxed_in": "r²SCAN", "starting_structure": "a guess, made by putting other elements into another crystal's structure, with its cell estimated from like compounds, by learned potentials and a fit to DFT's volumes"}, "values": {"refractive_index_at_long_wavelengths": 1.99, "electronic_permittivity": 3.97, "refractive_index_at_589_nm": 2.04, "refractive_index_at_589_nm_by_polarisation": {"along a": 2.14, "along b": 1.99, "along c": 2.0}, "birefringence_at_long_wavelengths": 0.137, "birefringence_at_589_nm": 0.151, "abbe_number": 20, "onset_of_direct_absorption_at_1_per_μm_eV": 3.03, "onset_above_band_gap_eV": 0.02, "onset_of_direct_absorption_at_10_per_μm_eV": 3.1, "direct_absorption_at_589_nm_per_μm": 0, "efficiency_of_an_ideal_solar_cell_0.5_μm_thick_by_direct_absorption_percent": 3.3}, "ground_state": {"method": "r²SCAN", "program": "dft", "energy_above_hull_meV_per_atom": 0, "magnetic_order": "ferrimagnetic", "kind_of_order_is_decided_in_this_method": false}, "notes_on_the_results": {"notes": ["Spin–orbit coupling takes much of r²SCAN's gap, so this spectrum, which lacks it, may be far from the real one.", "Every transition is moved up by 2.80 eV, which makes the least direct gap 3.02 eV, as in HSE06. That is also its band gap, to within 0.02 eV. The calculated cell is nearly 2 copies of a smaller one, whose bands it folds together, so the least direct gap here may be an indirect gap of that smaller cell.", "The transition across r²SCAN's least direct gap, at Γ in this cell's folded zone, is forbidden or nearly so: its Kane energy 2|p|²/m is under 0.01 eV. No transition at that point up to 3.0 eV higher has a mean Kane energy of 1 eV. But absorption is strong just above that gap, so the transition across the least direct gap doesn't describe the edge.", "The polarisations' onsets lie close together: their spread, from where one reaches 1 per μm to where all do, is 0.03 eV.", "Up to 10 eV, the mean ε₂, smoothed by 0.1 eV, has peaks of 1.3 at 3.2 eV, 3.4 at 6.5 eV and 5.0 at 8.1 eV.", "Sunlight (AM1.5G) offers 1.8 mA/cm² above the band gap of 3.01 eV, of which a film 500 nm thick on a mirror, with no reflection at its front, absorbs 1.3. With only the radiative loss of a perfect absorber with that gap, a film's efficiency would be 3.3%. That is as uncertain as the absorption near the edge.", "The shift exceeds the gap that it corrects, so the strength of the absorption near the edge is uncertain. Where that absorption is strong, the index is uncertain too, even at long wavelengths. In a magnet one shift for all transitions is crude, and those within an ion's own shell, which colour many such crystals, are missing. With Cm, spin–orbit coupling could lower the edge by anything from almost nothing to about 1.2 eV, and no value from this spectrum is corrected for that. If p, d or f levels of Cm form a band edge, spin–orbit coupling mixes them, which can brighten a weak or forbidden transition, though not one that parity forbids. r²SCAN misplaces the f levels of Eu and Cm, so the transitions from or to them are unreliable.", "The remaining notes are on the crystal's structure and ground state.", "Its Eu has a moment of about 6 μB, which marks it as trivalent, or nearly so. The real trivalent ion has no moment in its ground state, since its orbital moment, which is left out here, cancels its spin. r²SCAN also puts its one empty majority-spin 4f level at or just above the Fermi level, which closes any real gap or makes it far too narrow.", "The magnetic order is undecided, since the lowest states are too close to rank with confidence.", "The gap depends on the order: in r²SCAN and on the same k-points, another state, with opposed spins and no net moment, has a gap that is 0.06 eV narrower."]}, "run_times": {"this_property": ["HSE06 single point with band energies (24 atoms, 24 k-points, bands at 3 k-points, spin-polarised): 11 min on 16 vCPUs (Intel Xeon).", "r²SCAN single point with independent-particle optics, 2 runs (24 atoms, 120 k-points, spin-polarised): 6.7 min (1 k-point for the optics, 96 empty bands) and 35 min (141 empty bands, k·p interpolation between the k-points) on 16 vCPUs (Intel Xeon).", "Together these used 14 vCPU-hours."]}}